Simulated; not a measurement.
{"formula": "Na2CdUBr8", "space_group": "P2/m", "property": "band gap", "method": {"name": "HSE06, without phonons or spin–orbit coupling", "program": "dft", "known_error": "We have no test on such magnets, and in our tests on four magnetic dioxides of actinides HSE06 missed the measured gap by 0.3 eV on average."}, "notes": ["The least direct gap is taken within one spin.", "Spin–orbit coupling, which is left out, splits a partly filled f shell, and may change this gap markedly.", "Coordinates of k are in the reciprocal axes of the conventional cell.", "The remaining notes are on the crystal's structure and ground state.", "The ground state's moments on uranium are the spins alone, without the orbital moments that spin–orbit coupling brings. The real moments on uranium, and their order, may be quite different, or they may vanish.", "r²SCAN+U can choose the wrong magnetic order, or give one to a crystal that really has none."], "caution": "The crystal's structure or ground state is in some doubt; see the notes after the results.", "values": {"band_gap_eV": 3.0, "gap_type": "indirect", "valence_top_at": "zone-boundary point k = (0.5, 0.5, −0.5)", "conduction_bottom_at": "zone-boundary point k = (0, 0, 0.5)", "least_direct_gap_eV": 3.05, "least_direct_gap_at": "zone-boundary point k = (0.5, 0.5, −0.5)", "band_gap_with_spin_orbit_eV": null, "sizes_of_the_largest_moments_within_atomic_spheres_μB": {"U": 1.94}}, "structure": {"cell": {"a": 6.627, "b": 8.588, "c": 6.88, "beta": 94.32}, "sites": [["Na", "2i", 0, 0.2369, 0], ["Cd", "1g", 0.5, 0, 0.5], ["U", "1h", 0.5, 0.5, 0.5], ["Br", "2m", 0.2566, 0, 0.1843], ["Br", "2n", 0.2424, 0.5, 0.164], ["Br", "4o", 0.2683, 0.2622, 0.6546]], "relaxed_in": "r²SCAN+U (U = 1 eV on uranium)", "starting_structure": "a calculated one from the Alexandria database"}, "ground_state": {"method": "r²SCAN+U", "program": "dft", "energy_above_hull_meV_per_atom": 42, "band_gap_eV": 1.7, "band_gap_with_spin_orbit_eV": 1.62, "magnetic_order": "ferromagnetic", "kind_of_order_is_decided_in_this_method": false}, "notes_on_the_results": {"notes": ["Both edges belong to the majority spin.", "HSE06 with spin–orbit coupling isn't set up here for magnets. The change that the coupling makes in r²SCAN+U would leave a gap of 2.92 eV, but what it does to this partly filled shell there needn't hold in HSE06.", "The remaining notes are on the crystal's structure and ground state.", "The magnetic order is undecided, since the lowest states are too close to rank with confidence."]}, "run_times": {"this_property": ["HSE06 single point with band energies, 2 runs (12 atoms, 24 k-points, bands at 5 k-points, spin-polarised): 8.0 to 8.6 min each on 16 vCPUs (Intel Xeon).", "PBEsol+U single point, 2 runs (12 atoms, 8 k-points, spin-polarised): 17 s to 3.4 min each on 4 vCPUs (Intel Xeon).", "PBEsol+U search for the lowest filling of the orbitals (12 atoms, 8 k-points, spin-polarised, light settings): 8.1 min on 4 vCPUs (Intel Xeon).", "Together these used 5.2 vCPU-hours."]}}